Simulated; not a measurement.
{"formula": "Sr3CaN2Cl2", "space_group": "Cm", "property": "effective masses", "method": {"name": "r²SCAN without spin–orbit coupling or phonons, as the bare bands' conductivity masses, averaged over each edge's carriers at 300 K", "program": "The DFT code and BoltzTraP2 26.3.1", "known_error": "We have no test on bands as narrow as its holes', whose masses depend strongly on the functional, and whose real carriers often hop as small polarons, while in our tests the electrons' masses of 12 semiconductors were 8% off HSE06's."}, "notes": ["A carrier's mass is the harmonic mean over directions.", "The distance to the next band is the least at one k-point, among the states within 0.1 eV of the edge.", "Values are capped at 50 mₑ. A heavier mass is only rough, and the interpolation's noise can make it far too light.", "Coordinates of k are in the reciprocal axes of the conventional cell.", "The remaining notes are on the crystal's structure and ground state.", "The gap in r²SCAN is typically 20 to 30% too narrow, by our tests."], "values": {"electron_mass_mₑ": 0.57, "electron_masses_by_direction_mₑ": {"along b": 0.55, "at 6° from [10−1]": 0.56, "at 29° from the normal to the ab plane": 0.61}, "electron_density_of_states_mass_mₑ": 1.2, "effective_density_of_conduction_states_at_300_K_per_cm3": 3.3e+19, "conduction_bottom_at": "zone-boundary point k = (1, 0, 0)", "distance_to_the_next_conduction_band_eV": 0.49, "hole_mass_mₑ": 14, "hole_masses_by_direction_mₑ": {"along b": 9.8, "at 3° from c": 10, "at 3° from the normal to the bc plane": "over 50"}, "hole_density_of_states_mass_mₑ": 16, "effective_density_of_valence_states_at_300_K_per_cm3": 1.7e+21, "valence_top_at": "zone-boundary point k = (0.5, 0.5, −0.5)", "distance_to_the_next_valence_band_eV": 0.01}, "structure": {"cell": {"a": 14.048, "b": 3.827, "c": 6.634, "beta": 98.98}, "sites": [["Sr", "2a", 0, 0, 0], ["Sr", "2a", 0.1959, 0, 0.7326], ["Sr", "2a", 0.5031, 0, 0.4993], ["Ca", "2a", 0.6852, 0, 0.2241], ["N", "2a", 0.1004, 0, 0.3594], ["N", "2a", 0.5983, 0, 0.8719], ["Cl", "2a", 0.3411, 0, 0.123], ["Cl", "2a", 0.846, 0, 0.6058]], "relaxed_in": "r²SCAN", "starting_structure": "a calculated one from the Materials Project"}, "ground_state": {"method": "r²SCAN", "program": "dft", "energy_above_hull_meV_per_atom": 13, "magnetic_order": "none"}, "notes_on_the_results": {"notes": ["The conduction band comes within 0.02 eV of its bottom at the zone-boundary point k = (0.5, 0.5, −0.5) too.", "Holes, whose edge lies at the zone-boundary point k = (0.5, 0.5, −0.5): 9.79 mₑ along b, 10.4 at 3° from c and 63 at 3° from the normal to the bc plane, with a harmonic mean of 14.0. Their density-of-states mass, with all bands and valleys, is 16.5 mₑ. At the edge's own wavevector, the next band lies 0.05 eV lower. Among the states within 0.1 eV of the edge, that vertical distance falls to about 0.01 eV."]}, "run_times": {"this_property": ["r²SCAN single point with band energies (8 atoms, 60 k-points, bands at 82 k-points): 14 s on 4 vCPUs (Intel Xeon).", "r²SCAN single point with band energies, 4 runs (8 atoms, 60 k-points): from 7 s (bands at 292 k-points) to 22 s (bands at 320 k-points) on 16 vCPUs, summing to 59 s.", "BoltzTraP2, band interpolation and Boltzmann transport (8 atoms, 6 bands, 604 irreducible k-points): 10 s on 4 vCPUs (AMD EPYC).", "Together these used 17 vCPU-minutes."]}}